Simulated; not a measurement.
{"compound": "Ni(C7H14NS2)2", "formula": "C14H28N2NiS4", "g_per_mol": 411.3, "ligands_with_charges_guessed_from_their_bond_lengths": {"C7H14NS2": "CCCCN(CC)C(=S)[S-], bound by 2 S"}, "crystal": "The start is a measured structure (at 293 K, Wan Juhari et al., 2010, doi:10.1107/S1600536810006677; COD 2225381). As it's used here, it's in P2_1/c and is made of molecules, with 2 C14H28N2NiS4 in a primitive cell.", "method": "Plane-wave PAW DFT in VASP 6.6.1, at 520 eV, without spin–orbit coupling. rev-vdW-DF2 relaxed the crystal, with its cell and in its starting symmetry unless a mode at Γ proved clearly unstable, and the free molecule. r²SCAN-D4, r²SCAN+rVV10 and, in all but the dearest crystals, PBE0-D4 are single points on those structures. The compound is taken to stay this crystal and to evaporate whole: melting, other crystal forms, the loss of a ligand and decomposition weren't calculated, so a value doesn't show that it can be sublimed. Each molecule is in a cube that keeps it over 9 Å from its images, with a dipole correction. The crystal's k-mesh is 2×2×2 for its energies, in a primitive cell of 8.3×8.3×13.5 Å. PBE0's exact exchange is cut off at 7 Å in both phases. No larger or smaller molecule was tried in the vapour. Every method shares rev-vdW-DF2's harmonic vibrations. The crystal has no thermal expansion or disorder, which overstates the entropy of sublimation and the pressure. The gas is ideal, with one conformer and any mirror image. Above its melting point the real pressure is the liquid's, which is lower. The vibrations come from finite differences, of 0.007 Å in the gas and 0.015 Å in the crystal, in a cell of 196 atoms at one k-point, with Phonopy and no dipole–dipole correction. Imaginary modes count as real, and none as under 8 cm⁻¹. By our own approximation, each group that can turn has a weak further spring, so that its entropy tends to a free rotor's and doesn't grow without limit.", "known_errors": ["In a check against measurements, rev-vdW-DF2 met our marks for enthalpies and temperatures, but missed our mark for changes between like compounds. They're mostly halides, carbonyls, cyclopentadienyls and β-diketonates, with no amide or alkoxide. Some vibrations, single points and gases' shapes were redone after its first scores.", "On 69 measured crystals the enthalpy's mean error was 13% in rev-vdW-DF2, 13% in r²SCAN-D4, 19% in r²SCAN+rVV10 and 11% in PBE0-D4, with biases of +8%, +3%, +17% and +3%. Part of that is the measurements', as two of one compound differ by 13% on average, in the 39 that have several. In rev-vdW-DF2 the change between 92 like pairs was off by 14 kJ/mol (81% of its mean size), with the right sign in 40 of the 53 changes of 10 kJ/mol or more.", "On 29, the kelvins at which a measured pressure is reached were off by 8%, 12%, 8% and 12%, in that order of methods, and the pressures by a mean 1.0, 1.6, 1.0 and 1.7 powers of ten. For the 16 metal-organics, hypothetical packings included, log10 of the calculated pressure over the measured one averaged +1.2, +1.9, +0.1 and +2.4, and 9 M(acac)3's entropies of sublimation were 12 to 20% too high, which r²SCAN+rVV10's high enthalpies offset.", "Hypothetical packings were off by 24% in 25 enthalpies and 15% in 6 temperatures, in rev-vdW-DF2. The worst temperature, ZrBr4's, was off by -44%.", "A second DFT program, our DFT code, repeated 44 early crystals' static energies on the same structures. It differed by a mean 1.5% in r²SCAN+rVV10, but was always lower in rev-vdW-DF2: by 4 to 7% for compounds with carbon, and by up to 18% for halides.", "In small crystals, 680 eV (six tested) or finer grids (five) moved the static energies by 0.6% at most. Another 3 Å on the least vacuum and the mesh's least repeat (eleven) moved them by up to 0.3%, or 2% in SbI3. A larger cell for the vibrations moved six crystals' entropies by up to 1.6%, and their lowest optical modes by up to 7%, but in 39 whose first cell had forces of over 0.04 eV/Å it moved the entropy by up to 6%, and in 17 of those a low mode by 10 to 58%. ", "For a random 30 early molecules of over 35 atoms, a longer search of the gas's shapes, from another seed, gained at most 0.6 kJ/mol (0.3% of the static energy). "], "spin": {"net_unpaired_electrons": "0", "about": "The lowest that was found in r²SCAN, for the molecule in its starting shape. It's held in both phases, with the crystal's molecules parallel.", "others_in_kJ_per_mol_above_it": {"2": 98}}, "sublimation": [{"change": "Ni(C7H14NS2)2, crystal → Ni(C7H14NS2)2, gas", "static_energy_kJ_per_mol": {"rev-vdW-DF2": 193.8, "r²SCAN-D4": 176.5, "r²SCAN+rVV10": 195.8, "PBE0-D4": 174.2, "range": "21.6 kJ/mol, 12% of their mean size"}, "enthalpy_at_298_K_kJ_per_mol": {"rev-vdW-DF2": 190.7, "r²SCAN-D4": 173.4, "r²SCAN+rVV10": 192.7, "PBE0-D4": 171.1, "range": "21.6 kJ/mol, 12% of their mean size"}, "entropy_at_298_K_and_1_bar_J_per_mol_K": 308, "zero_point_change_kJ_per_mol": -4.8}], "vapour_pressure_over_the_crystal": {"°C": [25, 200, 250, 300], "log10_Pa": {"rev-vdW-DF2": [0.0], "r²SCAN-D4": [-9.3, 1.9, 3.7, 5.2], "r²SCAN+rVV10": [-12.7, -0.2, 1.8, 3.4], "PBE0-D4": [-8.9, 2.1, 3.9, 5.4]}, "K_at_which_it_is_133_Pa_(1_Torr)": {"rev-vdW-DF2": 528, "r²SCAN-D4": 479, "r²SCAN+rVV10": 534, "PBE0-D4": 473, "range": "61 K, 12% of their mean size"}}, "parts_of_the_first_static_energy_kJ_per_mol": {"parting_the_rigid_molecules_in_rev-vdW-DF2": 197.6, "their_relaxing_in_the_gas_in_rev-vdW-DF2": -3.8, "the_D4_term_of_r²SCAN-D4": 104.3, "the_D4_term_of_PBE0-D4": 178.9}, "in_rev-vdW-DF2": {"mean_bonds_Å": {"measured": {"Ni–S": 2.203}, "relaxed_crystal": {"Ni–S": 2.203}, "gas": {"Ni–S": 2.199}}, "crystal": {"density_g_per_cm3": 1.465, "short_contacts_between_molecules_Å": {"S···H": 2.67, "H···H": 2.22, "S···C": 3.48, "Ni···C": 4.18}, "lowest_optical_modes_at_Γ_cm-1": "23 33 34 35 51 55 58 62 64 68 75 76", "space_group": "P2_1/c", "hall_symbol": "-P 2ybc", "cell_Å_and_degrees": [8.323, 8.34, 15.307, 90.0, 118.627, 90.0], "fractional_sites": "Ni 0.5000 0.0000 0.5000; S 0.7295 0.0260 0.4673; S 0.3653 0.9405 0.3404; N 0.6147 0.9526 0.2734; C 0.5767 0.9703 0.3479; C 0.9100 0.8219 0.3151; C 0.1390 0.1132 0.9276; C 0.8011 0.9780 0.2882; C 0.4752 0.8981 0.1745; C 0.2378 0.9768 0.0004; C 0.3828 0.0369 0.1024; H 0.0439 0.8411 0.3188; H 0.8376 0.7278 0.2594; H 0.9339 0.7790 0.3884; H 0.0292 0.0676 0.8562; H 0.2347 0.1848 0.9126; H 0.0765 0.1972 0.9583; H 0.8690 0.0684 0.3473; H 0.7873 0.0295 0.2186; H 0.3728 0.8273 0.1840; H 0.5426 0.8159 0.1456; H 0.1377 0.9026 0.0102; H 0.3025 0.8951 0.9693; H 0.3188 0.1171 0.1344; H 0.4864 0.1095 0.0946"}, "gas": {"Ni(C7H14NS2)2": {"search": "The learned potential OrbMol-v2 relaxed 40 shaken starts, with any groups turned, and no other isomer tried. DFT relaxed the shape that it has in the crystal's start, and the potential's lowest. The second ended lower, by 0.4 kJ/mol.", "ligand_atoms_at_bonding_distance": "Ni has 4 S", "dipole_D": 0.39, "symmetry_within_0.3_Å": {"symmetry_number": 1}, "lowest_modes_cm-1": "11 21 26 27 48 49 62 67 69 71 79 88", "structure_Å": "Ni 0.489 -0.200 -0.107; S -0.502 -0.442 1.841; S 1.090 -2.251 0.410; S 1.491 0.043 -2.049; S -0.101 1.855 -0.621; N 0.037 -2.915 2.826; N 0.989 2.534 -3.014; C 0.185 -2.013 1.847; C 0.820 1.621 -2.049; C 2.052 -4.247 3.403; C 3.260 2.669 -4.010; C -4.544 -3.074 4.900; C -3.082 5.295 -4.070; C 0.674 -4.232 2.744; C 1.805 2.243 -4.196; C -0.772 -2.615 4.009; C 0.358 3.852 -2.923; C -3.076 -2.684 5.066; C -1.689 5.255 -3.443; C -2.237 -3.018 3.833; C -1.032 3.881 -3.561; H 2.494 -5.252 3.335; H 1.989 -3.974 4.468; H 2.722 -3.536 2.899; H 3.711 2.125 -3.168; H 3.839 2.448 -4.918; H 3.338 3.749 -3.810; H -5.132 -2.823 5.794; H -4.648 -4.156 4.721; H -4.995 -2.550 4.042; H -3.541 6.290 -3.973; H -3.041 5.047 -5.143; H -3.752 4.567 -3.586; H 0.751 -4.505 1.680; H -0.003 -4.956 3.225; H 1.741 1.162 -4.393; H 1.346 2.765 -5.051; H -0.696 -1.534 4.209; H -0.322 -3.145 4.866; H 0.292 4.126 -1.857; H 1.027 4.579 -3.412; H -3.000 -1.601 5.271; H -2.652 -3.195 5.950; H -1.754 5.534 -2.376; H -1.044 6.015 -3.922; H -2.640 -2.494 2.950; H -2.300 -4.101 3.621; H -1.660 3.119 -3.067; H -0.957 3.593 -4.626"}}}, "doubts": ["Some of these results are doubtful; see the notes after them."], "notes_on_the_results": {"doubts": ["Free Ni(C7H14NS2)2 has 1 mode under 15 cm⁻¹ in size. Unless it's only a group's turning, such a mode swings too far in the harmonic model, and each may overstate the pressure two to four times."]}, "run_times": ["r²SCAN single point on a molecule, to choose its spin, in VASP, 2 runs (49 atoms): 117 to 228 s each on 16 vCPUs (AMD EPYC).", "rev-vdW-DF2 relaxation of a crystal and its cell in VASP (98 atoms): 479 s on 16 vCPUs (AMD EPYC).", "rev-vdW-DF2 force constants of a crystal by finite differences in VASP, 6 runs (196 atoms): 5,529 to 10,294 s each on 16 vCPUs (AMD EPYC, Intel Xeon).", "phonons and free energies from the force constants, in Phonopy, 2 runs (98 atoms): 3 to 6 s each on 4 vCPUs (AMD EPYC, Intel Xeon).", "single points on a crystal, up to r²SCAN+rVV10, in VASP (98 atoms): 485 s on 16 vCPUs (AMD EPYC).", "single points on a crystal, up to PBE0, in VASP (98 atoms): 3,522 s on 16 vCPUs (AMD EPYC).", "rev-vdW-DF2 single point on a molecule in its crystal's shape, in VASP (49 atoms): 626 s on 16 vCPUs (AMD EPYC).", "a search of a molecule's shapes, with the learned potential OrbMol-v2 (49 atoms): 67 s on 8 vCPUs (Intel Xeon).", "rev-vdW-DF2 relaxation of a molecule in VASP, 2 runs (49 atoms): 590 to 1,751 s each on 16 vCPUs (AMD EPYC, Intel Xeon).", "rev-vdW-DF2 force constants of a molecule by finite differences in VASP, 4 runs (49 atoms): 2,727 to 2,995 s each on 16 vCPUs (AMD EPYC, Intel Xeon).", "single points on a molecule, up to r²SCAN+rVV10, in VASP (49 atoms): 948 s on 16 vCPUs (AMD EPYC).", "single points on a molecule, up to PBE0, in VASP (49 atoms): 1,083 s on 16 vCPUs (Intel Xeon)."]}